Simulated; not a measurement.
{"formula": "ZnPtPuO6", "space_group": "P-31c", "property": "altermagnetism and spin splitting", "method": {"name": "r²SCAN", "program": "dft", "known_error": "Its classing of a given order agreed with a second analysis for all 137 antiferromagnets in our tests, so it is as sure as the calculated order and structure."}, "notes": ["The values leave out spin–orbit coupling.", "The remaining notes are on the crystal's structure and ground state.", "A partly filled 5f shell has several states in r²SCAN, and a calculation can end in one that is up to 0.1 eV per atom above the lowest, with another gap and another ranking of the magnetic orders.", "The moments on plutonium are the spins alone, without the orbital moment, which opposes the spin and is usually as large or larger. The real moments on plutonium, and their order, may be quite different, or they may vanish.", "r²SCAN puts the filled 5f levels of plutonium too high and the empty ones too low, so the real gap may be much wider than r²SCAN's, as it was by 1.5 to 2 eV in our tests of three dioxides.", "The ground state's two gaps alone don't show whether spin–orbit coupling has inverted the bands.", "With spin–orbit coupling a gap in r²SCAN is usually too narrow, unless the bands are inverted, so it needn't be nearer the real one than the gap without.", "r²SCAN can choose the wrong magnetic order, or give one to a crystal that really has none."], "structure": {"cell": {"a": 5.208, "c": 9.086}, "sites": [["Zn", "2b", 0, 0, 0], ["Pt", "2c", "1/3", "2/3", 0.25], ["Pu", "2d", "2/3", "1/3", 0.25], ["O", "12i", 0.0107, 0.3442, 0.1284]], "relaxed_in": "r²SCAN", "starting_structure": "a calculated one from the Alexandria database"}, "values": {"is_altermagnet": false, "largest_spin_moment_within_a_sphere_μB": 2.2}, "ground_state": {"method": "r²SCAN", "program": "dft", "energy_above_hull_meV_per_atom": 117, "magnetic_order": "antiferromagnetic"}, "notes_on_the_results": {"notes": ["In the calculated order, spins are parallel out to 5.21 Å, and opposed in all of the Pu–Pu pairs at 5.45 Å and in all at 7.54 Å. The real crystal's pattern can be another.", "It isn't an altermagnet, since an inversion takes one spin's atoms to the other's, which makes the two spins' bands the same at every k-point. None of the orders that were searched is one."]}}